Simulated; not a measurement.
{"formula": "La4RuAu3", "space_group": "Pm", "property": "surface energy and work function", "of": {"face": "(0 0 1)", "terminations": ["La, with Au at 0.98 Å beneath it as cut", "La, with Au at 1.16 Å beneath it as cut"]}, "method": {"name": "r²SCAN on a slab", "program": "dft", "known_error": "In our r²SCAN tests, work functions were 0.2 eV too low on average and up to 0.7 (37 faces of 16 crystals), and five elements' mean surface energies within 21% of measurement; compounds' are untested."}, "notes": ["The surface stress is rough: in our test on one face of a metal, it went from 0.8 to 1.9 N/m with the mesh and the thickness.", "The cut breaks 17.9 La–Au (3.13 to 3.32 Å), 17.9 La–La (3.87 to 4.02 Å) and 3.6 La–Ru (3.37 Å) bonds per nm², for the two new faces together.", "The slab's two sides differ, so its energy and stress are their means, and any pair of numbers is in the order of the terminations.", "The slab is bare and stoichiometric. A learned potential (PET-OMat) chose its cut and starting positions, from which r²SCAN relaxed it, with its middle held. A reconstruction may have been missed, and no other thickness was tried.", "The values leave out spin–orbit coupling."], "values": {"mean_surface_energy_J_per_m2": 0.97, "work_function_eV": [2.22, 2.25], "mean_tensile_surface_stress_averaged_over_directions_N_per_m": 1.1, "outer_atoms_move_out_from_slab_middle_A": [{"La": -0.2}, {"La": -0.25}]}, "structure": {"cell": {"a": 5.834, "b": 4.782, "c": 7.696, "beta": 92.89}, "sites": [["La", "1a", 0, 0, 0], ["La", "1a", 0.2498, 0, 0.5225], ["La", "1b", 0.5003, 0.5, 0.8651], ["La", "1b", 0.7194, 0.5, 0.3887], ["Ru", "1a", 0.6366, 0, 0.6453], ["Au", "1a", 0.5164, 0, 0.1508], ["Au", "1b", -0.0076, 0.5, 0.7376], ["Au", "1b", 0.2104, 0.5, 0.2261]], "relaxed_in": "r²SCAN", "starting_structure": "a guess, made by putting other elements into another crystal's structure, and relaxing or resizing it with learned potentials", "slab": {"atoms": 16, "thickness_A": 15.4, "surface_cell": {"a": 4.78, "b": 5.83, "gamma": 90.0}}}, "ground_state": {"method": "r²SCAN", "program": "dft", "energy_above_hull_meV_per_atom": 0, "magnetic_order": "none"}, "notes_on_the_results": {"notes": ["Another cut of this face gives 0.88 J/m², as the mean of its two sides."]}, "run_times": {"this_property": ["The learned potential PET-OMat, first guess at the structure, which DFT may not use (8 atoms): 13 s on 4 vCPUs (AMD EPYC).", "The learned potential PET-OMat, screening and relaxations of candidate slabs, 4 runs (at most 112 atoms): from 30 s (1 face) to 3.0 min (15 faces) on 16 vCPUs (Intel Xeon), summing to 5.2 min.", "r²SCAN relaxation in a fixed cell, 5 runs (cell with vacuum): from 58 s (16 atoms, 56 k-points, 5 steps) to 4.6 min (24 atoms, 35 k-points, 7 steps) on 16 vCPUs (Intel Xeon), summing to 14 min.", "r²SCAN single point, 9 runs: from 27 s (8 atoms, 1,120 k-points) to 5.5 min (24 atoms, 80 k-points, cell with vacuum) on 16 vCPUs, summing to 17 min.", "Together these used 9.9 vCPU-hours.", "These runs were for 5 cuts of its faces together."]}}